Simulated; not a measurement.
{"formula": "Cs3RbRh2O6", "space_group": "C2/m", "property": "effective masses", "method": {"name": "r²SCAN+rVV10 without spin–orbit coupling or phonons, as the bare bands' conductivity masses, averaged over each edge's carriers at 300 K", "program": "The DFT code and BoltzTraP2 26.3.1"}, "notes": ["A carrier's mass is the harmonic mean over directions.", "The distance to the next band is the least at one k-point, among the states within 0.1 eV of the edge.", "The moments are held in their order, which a real crystal may have lost at 300 K. Another order, even of nearly the same energy, can halve or double a heavy mass.", "Values are capped at 50 mₑ. A heavier mass is only rough, and the interpolation's noise can make it far too light.", "The remaining notes are on the crystal's structure and ground state.", "Without a U, the gap in r²SCAN+rVV10 of a compound with moments on an open d shell can be several times too narrow.", "r²SCAN+rVV10 can choose the wrong magnetic order, or give one to a crystal that really has none."], "caution": "Some of these results are doubtful; see the notes after them.", "values": {"electron_mass_mₑ": 33, "electron_masses_by_direction_mₑ": {"along b": 14, "along a": "over 50", "normal to the ab plane": "over 50"}, "electron_density_of_states_mass_mₑ": 17, "effective_density_of_conduction_states_at_300_K_per_cm3": 1.8e+21, "distance_to_the_next_conduction_band_of_its_spin_eV": 0.0, "hole_mass_mₑ": "over 50", "hole_masses_by_direction_mₑ": {"at 5° from a": "over 50", "along b": "over 50", "at 5° from the normal to the ab plane": "over 50"}, "hole_density_of_states_mass_mₑ": 21, "effective_density_of_valence_states_at_300_K_per_cm3": 2.3e+21, "distance_to_the_next_valence_band_of_its_spin_eV": 0.01}, "structure": {"cell": {"a": 11.355, "b": 6.737, "c": 7.666, "beta": 102.69}, "sites": [["Cs", "2a", 0, 0, 0], ["Cs", "4i", 0.3322, 0, 0.7439], ["Rb", "2c", 0, 0, 0.5], ["Rh", "4i", 0.3326, 0, 0.2593], ["O", "4i", 0.1986, 0, 0.3524], ["O", "8j", 0.1111, 0.2652, 0.7809]], "relaxed_in": "r²SCAN+rVV10", "starting_structure": "a calculated one from the Alexandria database"}, "ground_state": {"method": "r²SCAN+rVV10", "program": "dft", "energy_above_hull_meV_per_atom": 88, "magnetic_order": "antiferromagnetic", "kind_of_order_is_decided_in_this_method": false}, "notes_on_the_results": {"notes": ["Electrons: 13.7 mₑ along b, 55 along a and 3100 normal to the ab plane, with a harmonic mean of 32.7. Their density-of-states mass, with all bands and valleys, is 17.2 mₑ. At the edge's own wavevector, the next band of its spin lies 0.08 eV higher. Among the states within 0.1 eV of the edge, that vertical distance falls to zero.", "Holes: 51 mₑ at 5° from a, 140 along b and 390 at 5° from the normal to the ab plane, with a harmonic mean of 100. Their density-of-states mass, with all bands and valleys, is 20.5 mₑ. At the edge's own wavevector, the next band of its spin lies 0.16 eV lower. Among the states within 0.1 eV of the edge, that vertical distance falls to about 0.01 eV.", "The gap of these bands, 0.61 eV, is well under HSE06's, 2.02, so their edges may be other states than the real ones, or have other shapes.", "The magnetic cell is twice as large as the crystal's primitive cell. That folds the bands, so the next band can be the same one, brought from another wavevector.", "The remaining notes are on the crystal's structure and ground state.", "The crystal's relaxation began in space group P-3m1 with 12 atoms in the primitive cell, and didn't keep that symmetry.", "The magnetic order is undecided, since the lowest states are too close to rank with confidence.", "The ground state leaves out spin–orbit coupling, which is strong on Rh, and can change or remove the moments, and with them the order and any gap."], "on_the_method": {"known_error": "We have no test on magnets or on bands as narrow as its electrons' and holes', whose masses depend strongly on the functional, and whose real carriers often hop as small polarons."}}, "run_times": {"this_property": ["r²SCAN+rVV10 single point with band energies, 4 runs (24 atoms, 72 k-points, spin-polarised): from 47 s (bands at 30 k-points) to 9.3 min (bands at 320 k-points) on 16 vCPUs (Intel Xeon), summing to 16 min.", "BoltzTraP2, band interpolation and Boltzmann transport (24 atoms, 12 bands, 106 irreducible k-points): 3 s on 4 vCPUs (Intel Xeon).", "Together these used 4.4 vCPU-hours."]}}